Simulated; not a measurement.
{"formula": "Fr2ReF7", "space_group": "C2/c", "property": "electric field gradients and quadrupole couplings", "method": {"name": "r²SCAN", "program": "dft", "known_error": "In our tests on 74 crystals, none a known magnet or with a U, 83 quadrupole couplings lay typically 10% from the measured ones, but small ones can be far off, and in four salts with nearly degenerate d orbitals Fe's Mössbauer splittings were mostly 1.6 to 3 times too large."}, "notes": ["The gradients are for atoms at rest. Vzz is the tensor's principal value of largest size. A coupling is the size of eQVzz/h, for the isotope's tabulated quadrupole moment Q (Stone, IAEA, INDC(NDS)-0833, 2021). A site's number counts its element's sites in the structure's order. The gradients are calculated with harder PAW data than usual, which can change the gradients at elements other than Re by about a tenth.", "Spin–orbit coupling is left out, which can move the gradients at and beside Re. In our tests it moved some heavy elements' by next to nothing, and Bi's in Bi₂Se₃ by over half.", "The gradients are those of the magnetic state, whose order, uneven filling of the orbitals or slight distortion can give a site a gradient or an asymmetry that the structure's symmetry forbids. Where it makes a site's atoms differ, the largest is given. An NQR line leaves out the hyperfine field of that order, which would split it.", "The remaining notes are on the crystal's structure and ground state.", "Nearly all the compounds of Fr from which the hull is built are copies of like elements' compounds, so a missing competing phase is likelier than usual.", "With spin–orbit coupling a gap in r²SCAN is usually too narrow, so it needn't be nearer the real one than the gap without.", "The magnetic orders were compared without spin–orbit coupling, which is strong on Re, and can change which is lowest.", "r²SCAN can choose the wrong magnetic order, or give one to a crystal that really has none."], "caution": "The crystal's structure or ground state is in some doubt; see the notes after the results.", "values": {"sites": {"Fr": {"Vzz_1e21_V_per_m2": 15.0, "asymmetry": 0.52}, "Re": {"Vzz_1e21_V_per_m2": -21.7, "asymmetry": 0.38, "Vzz_axis": "towards a neighbouring F", "isotope": "187Re", "quadrupole_coupling_size_MHz": 1018, "highest_NQR_line_MHz": 297}, "F1": {"Vzz_1e21_V_per_m2": 14.7, "asymmetry": 0.31}, "F2": {"Vzz_1e21_V_per_m2": 15.2, "asymmetry": 0.26}, "F3": {"Vzz_1e21_V_per_m2": 15.0, "asymmetry": 0.28}, "F4": {"Vzz_1e21_V_per_m2": 11.9, "asymmetry": 0.12}}}, "structure": {"cell": {"a": 15.67, "b": 6.562, "c": 10.575, "beta": 134.1}, "sites": [["Fr", "8f", 0.1678, 0.0428, 0.2531], ["Re", "4e", 0, 0.526, 0.25], ["F", "4e", 0, 0.8235, 0.25], ["F", "8f", 0.0745, 0.3844, 0.9822], ["F", "8f", 0.0692, 0.2839, 0.402], ["F", "8f", 0.1532, 0.4661, 0.821]], "relaxed_in": "r²SCAN", "starting_structure": "a guess, made by putting other elements into another crystal's structure, with its cell estimated from like compounds, by learned potentials and a fit to DFT's volumes"}, "ground_state": {"method": "r²SCAN", "program": "dft", "energy_above_hull_meV_per_atom": 0, "magnetic_order": "ferromagnetic", "kind_of_order_is_decided_in_this_method": false}, "notes_on_the_results": {"notes": ["By Löwdin's projections, Re's d orbitals hold 4.41 electrons, and dxy + dx²−y² − (dxz + dyz)/2 − dz² is −0.51, with z along the axis of Vzz. These counts move charge from anions to cations, so they compare only between sites with like neighbours, and to about 0.03 electron. A positive imbalance makes Vzz more positive, but uneven p orbitals, which aren't counted, often outweigh it.", "The remaining notes are on the crystal's structure and ground state.", "The magnetic order is undecided, since the lowest states are too close to rank with confidence.", "Without a U, the gap in r²SCAN of a compound with moments on an open d shell can be several times too narrow."]}, "run_times": {"this_property": ["r²SCAN single point with electric field gradients (20 atoms, 96 k-points, spin-polarised, 800 eV cutoff): 1.9 min on 16 vCPUs (Intel Xeon).", "r²SCAN single point (20 atoms, 96 k-points, spin-polarised): 49 s on 16 vCPUs (Intel Xeon).", "Together these used 43 vCPU-minutes."]}}